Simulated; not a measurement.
{"formula": "In4B6O15", "space_group": "R3", "property": "refractive index and optical absorption", "method": {"name": "r²SCAN by independent particles, moved to HSE06's gap, without excitons, local fields, phonons or spin–orbit coupling", "program": "dft", "known_error": "In our tests on 54 crystals with direct gaps over 1.2 eV, it missed the refractive index measured below the gap by 3% on average, while Abbe numbers were about a quarter too high, and absorption near the edge was often only half the measured."}, "notes": ["The remaining notes are on the crystal's structure and ground state.", "The gap in r²SCAN is typically 20 to 30% too narrow, by our tests."], "values": {"refractive_index_at_long_wavelengths": 1.62, "electronic_permittivity": 2.62, "refractive_index_at_589_nm": 1.64, "refractive_index_at_589_nm_by_polarisation": {"across c": 1.63, "along c": 1.65}, "birefringence_at_long_wavelengths": 0.024, "birefringence_at_589_nm": 0.025, "abbe_number": 57, "onset_of_direct_absorption_at_1_per_μm_eV": 5.57, "onset_above_band_gap_eV": 0.39, "onset_of_direct_absorption_at_10_per_μm_eV": 6.63, "direct_absorption_at_589_nm_per_μm": 0, "efficiency_of_an_ideal_solar_cell_0.5_μm_thick_by_direct_absorption_percent": 0.0}, "structure": {"cell": {"a": 13.006, "c": 6.748}, "sites": [["In", "3a", 0, 0, 0], ["In", "9b", 0.0396, 0.7803, 0.0624], ["B", "9b", 0.1783, 0.051, 0.3234], ["B", "9b", 0.1884, 0.7168, 0.3219], ["O", "9b", 0.0447, 0.1476, 0.2064], ["O", "9b", 0.0753, 0.6871, 0.276], ["O", "9b", 0.1483, 0.1262, 0.8433], ["O", "9b", 0.1599, 0.0493, 0.5267], ["O", "9b", 0.1837, 0.7878, 0.9009]], "relaxed_in": "r²SCAN", "starting_structure": "a guess, made by putting other elements into another crystal's structure, and relaxing or resizing it with learned potentials"}, "ground_state": {"method": "r²SCAN", "program": "dft", "energy_above_hull_meV_per_atom": 100, "magnetic_order": "none"}, "notes_on_the_results": {"notes": ["Every transition is moved up by 1.17 eV, which makes the least direct gap 5.49 eV, as in HSE06. The band gap in HSE06 is 5.19 eV, and without phonons nothing is absorbed between the two.", "The transition across r²SCAN's least direct gap, at Γ, is weak: its Kane energy 2|p|²/m is 0.38 eV, as a mean over polarisations (0.00 across c and 1.1 along c). The first transition at that point whose mean Kane energy is 1 eV or more lies 0.71 eV higher.", "Some polarisation reaches 1 per μm at 5.50 eV, and at 5.82 eV all of them do, a spread of 0.33 eV. By axis, it is first reached at 5.82 eV across c and 5.50 eV along c.", "Up to 12 eV, the mean ε₂, smoothed by 0.1 eV, has a peak of 3.0 at 10.1 eV.", "The onsets share the error of HSE06's gap. In our tests on crystals other than halides to which it gave 4 to 6 eV, HSE06 missed 14 measured band gaps by 0.4 eV on average, nearly always too narrow, and 28 edges of absorption by as much, either way."]}, "run_times": {"this_property": ["HSE06 single point with band energies (25 atoms, 3×3×3 k-mesh, bands at 3 k-points): 30 s on 16 vCPUs (AMD EPYC).", "r²SCAN single point with independent-particle optics (25 atoms, 80 k-points, 153 bands, k·p interpolation between the k-points): 71 s on 4 vCPUs (AMD EPYC).", "r²SCAN single point with independent-particle optics (25 atoms, 80 k-points, 1 k-point for the optics, 43 empty bands): 41 s on 4 vCPUs (AMD EPYC).", "Together these used 15 vCPU-minutes."]}}